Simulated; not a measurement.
{"formula": "FrHg2F7", "space_group": "Cmmm", "property": "relaxed structure and formation energy", "method": {"name": "r²SCAN+rVV10", "program": "dft", "known_error": "On layered crystals in our tests, it missed measured formation enthalpies by 0.08 eV per atom and volumes by 1.9% on average; but in 131 F-rich crystals, r²SCAN+rVV10, mostly without a U, made every volume smaller than the measured one, by 6% on average."}, "notes": ["A learned potential took the relaxation's first steps, and DFT finished it. No distortion of lower symmetry was looked for, except any that an order of spins or orbitals brings, so the crystal may be unstable against one.", "The values with spin–orbit coupling rest on a further run, with no atom moved and the spins started along c. All the others leave it out.", "The hull is built from a list of measured and predicted phases of these elements, in the same method. Most of those were relaxed by a learned potential and then loosely by DFT, which in a few left the potential's cell as it was.", "The states at the Fermi level are averaged over about 0.1 eV.", "A label such as F1 counts that element's sites, in the structure's order.", "The formation energy is relative to bcc Fr (a calculated form, as the solid has never been made), solid Hg and F₂ molecules.", "Our list of phases has no other structure of this formula, so none was compared.", "Nearly all the compounds of Fr from which the hull is built are copies of like elements' compounds, so a missing competing phase is likelier than usual.", "Francium has no stable isotope, so this crystal is radioactive.", "Without a U, r²SCAN+rVV10 can turn an insulating oxide or halide with moments into a metal.", "r²SCAN+rVV10 can give a metal moments that are too large, or that the real one lacks, and can choose the wrong order."], "caution": "Some of these results are doubtful; see the notes after them.", "values": {"formation_energy_eV_per_atom": -1.663, "energy_above_hull_meV_per_atom": 29, "band_gap_eV": 0.0, "states_at_fermi_level_per_eV_per_atom": 0.24, "unenhanced_sommerfeld_coefficient_mJ_per_K2_per_mol_of_atoms": 0.57, "density_g_per_cm3": 6.93, "volume_Å3_per_atom": 18.13, "magnetic_order": "antiferromagnetic", "kind_of_order_is_decided_in_this_method": false, "net_moment_μB_per_formula_unit": 0.0, "formation_energy_with_spin_orbit_eV_per_atom": -1.672, "band_gap_with_spin_orbit_eV": 0.0, "states_at_fermi_level_with_spin_orbit_per_eV_per_atom": 0.26, "dimensions_of_bonding": 2, "is_polar": false, "nearest_neighbours_Å": {"Hg–F": 2.03, "Fr–F": 3.2}, "neighbours": {"Fr": "8 F at 3.20 Å [8 more F at 3.89 to 3.97 Å]", "Hg": "7 F (5 at 2.03 to 2.24 and 2 at 2.55 Å)", "F1": "2 Hg at 2.24 Å (180° apart)", "F2": "2 Hg at 2.15 Å (177° apart)", "F3": "2 Hg at 2.03 and 2.55 Å (112° apart) and 2 Fr at 3.20 Å"}, "shortest_distances_of_other_pairs_Å": {"Hg–Hg": 3.81}, "lowest_mixture_of_other_formulas": [{"formula": "FrHgF4", "space_group": "C2/c", "share_of_atoms": 0.6, "formation_energy_eV_per_atom": -1.943, "structure_is_by_analogy": true}, {"formula": "HgF4", "space_group": "P2_1/c", "share_of_atoms": 0.25, "formation_energy_eV_per_atom": -1.107, "structure_is_from": "our own calculations"}, {"formula": "HgF2", "space_group": "Pnma", "share_of_atoms": 0.15, "formation_energy_eV_per_atom": -1.662, "structure_is_from": "the Materials Project"}], "energy_above_that_mixture_meV_per_atom": 29}, "structure": {"cell": {"a": 6.473, "b": 13.01, "c": 4.306}, "sites": [["Fr", "2a", 0, 0, 0], ["Hg", "4j", 0, 0.3276, 0.5], ["F", "2c", 0.5, 0, 0.5], ["F", "4i", 0, 0.3234, 0], ["F", "8q", 0.188, 0.1558, 0.5]], "relaxed_in": "r²SCAN+rVV10", "before_relaxation": {"source": "a guess, made by putting other elements into another crystal's structure, with its cell estimated from like compounds, by learned potentials and a fit to DFT's volumes", "space_group": "Cmmm", "cell": {"a": 6.544, "b": 13.227, "c": 4.338}, "sites": [["Fr", "2a", 0, 0, 0], ["Hg", "4j", 0, 0.3297, 0.5], ["F", "2c", 0.5, 0, 0.5], ["F", "4i", 0, 0.3292, 0], ["F", "8q", 0.1876, 0.1557, 0.5]]}}, "notes_on_the_results": {"notes": ["Through its 7 F, Hg shares edges with 2 Hg, and corners with 3 Hg. That count leaves out Fr.", "The strongest bonds, judged by their lengths, form layers, and the shortest contact between those is Hg–F at 2.55 Å. The longer bonds between the layers would make it count as three-dimensional if all were about 0.1 Å shorter, so calling it layered says little about how firmly the layers hold.", "The HgF₂ in the mixture lies 8 meV per atom below a measured form, which is in space group Fm-3m (COD 1010580).", "The relaxed crystal is itself among the listed phases, one built by analogy with a form of CsHg₂F₇.", "The magnetic order is undecided, since the lowest states are too close to rank with confidence.", "Its electrons could fill whole bands, but these overlap the next by at least 1.21 eV."]}, "run_times": {"relaxation_and_ground_state": ["The learned potential PET-MAD, first guess at the structure, which DFT may not use (10 atoms): 13 s on 4 vCPUs (AMD EPYC).", "r²SCAN+rVV10 single point, 6 runs (10 atoms): from 13 s (120 k-points, light settings) to 34 s (128 k-points, spin-polarised, light settings) on 4 vCPUs (AMD EPYC), summing to 2.7 min.", "r²SCAN+rVV10 single point, 7 runs (spin-polarised, light settings): from 11 s (10 atoms, 192 k-points) to 36 s (20 atoms, 72 k-points) on 16 vCPUs, summing to 2.5 min.", "r²SCAN+rVV10 relaxation, 4 runs (spin-polarised): from 2.5 min (10 atoms, 504 k-points, 7 steps) to 7.8 min (20 atoms, 288 k-points, 7 steps) on 16 vCPUs (AMD EPYC), summing to 17 min.", "r²SCAN+rVV10 single point with band energies (20 atoms, 288 k-points, bands at 189 k-points, spin-polarised): 2.2 min on 16 vCPUs (AMD EPYC).", "r²SCAN+rVV10 single point with density of states (20 atoms, 70 k-points, 560-point k-mesh for the density of states, spin-polarised): 46 s on 16 vCPUs (AMD EPYC).", "r²SCAN+rVV10+SOC single point with density of states (20 atoms, 70 k-points, 560-point k-mesh for the density of states): 15 min on 16 vCPUs (AMD EPYC).", "Together these used 10 vCPU-hours."]}}